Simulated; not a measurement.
{"formula": "AuScAs2O7", "space_group": "C2", "property": "refractive index and optical absorption", "method": {"name": "r²SCAN by independent particles, moved to HSE06's gap, without excitons, local fields, phonons or spin–orbit coupling", "program": "dft", "known_error": "In our tests on 54 crystals with direct gaps over 1.2 eV, it missed the refractive index measured below the gap by 3% on average, while Abbe numbers were about a quarter too high, and absorption near the edge was often only half the measured."}, "notes": ["If p, d or f levels of Au form a band edge, spin–orbit coupling mixes them, which can brighten a weak or forbidden transition, though not one that parity forbids, and can shrink the spread between polarisations.", "The onsets share the error of HSE06's gap. In our tests on 150 semiconductors to which it gave 1 to 4 eV, HSE06 missed the measured gap by 0.3 eV on average, and was up to about 1 eV too narrow in ionic ones.", "The remaining notes are on the crystal's structure and ground state.", "In our tests on compounds of Rh, Ir, Pd, Pt or Au with oxygen or a halogen, the gap in r²SCAN was typically 30 to 50% narrower than HSE06's, which may itself be too wide.", "With spin–orbit coupling a gap in r²SCAN is usually too narrow, so it needn't be nearer the real one than the gap without."], "caution": "Some of these results are doubtful; see the notes after them.", "structure": {"cell": {"a": 7.041, "b": 8.383, "c": 5.055, "beta": 101.44}, "sites": [["Au", "2a", 0, 0, 0], ["Sc", "2a", 0, 0.5478, 0], ["As", "4c", 0.2157, 0.2144, 0.4273], ["O", "2b", 0, 0.1367, 0.5], ["O", "4c", 0.1284, 0.7264, 0.2795], ["O", "4c", 0.1634, 0.3809, 0.2514], ["O", "4c", 0.2217, 0.5634, 0.7671]], "relaxed_in": "r²SCAN", "starting_structure": "a calculated one from the Open Quantum Materials Database"}, "values": {"refractive_index_at_long_wavelengths": 1.92, "electronic_permittivity": 3.68, "refractive_index_at_589_nm": 1.96, "refractive_index_at_589_nm_by_polarisation": {"at 29° from a": 1.92, "along b": 1.96, "at 41° from c": 2.0}, "birefringence_at_long_wavelengths": 0.08, "birefringence_at_589_nm": 0.083, "abbe_number": 31, "onset_of_direct_absorption_at_1_per_μm_eV": 3.79, "onset_above_band_gap_eV": 0.58, "onset_of_direct_absorption_at_10_per_μm_eV": 4.69, "direct_absorption_at_589_nm_per_μm": 0, "efficiency_of_an_ideal_solar_cell_0.5_μm_thick_by_direct_absorption_percent": 0.3}, "ground_state": {"method": "r²SCAN", "program": "dft", "energy_above_hull_meV_per_atom": 104, "magnetic_order": "none"}, "notes_on_the_results": {"notes": ["Every transition is moved up by 1.10 eV, which makes the least direct gap 3.71 eV, as in HSE06. The band gap in HSE06 is 3.21 eV, and without phonons nothing is absorbed between the two.", "The transition across r²SCAN's least direct gap, at Γ, is weak: its Kane energy 2|p|²/m is 0.03 eV, as a mean over polarisations. The first transition at that point whose mean Kane energy is 1 eV or more lies 1.63 eV higher.", "Some polarisation reaches 1 per μm at 3.75 eV, and at 3.98 eV all of them do, a spread of 0.24 eV. The first polarisation lies along b and the last at 32° from a, 90° apart.", "Up to 11 eV, the mean ε₂, smoothed by 0.1 eV, has peaks of 0.87 at 4.6 eV, 1.5 at 5.3 eV, 4.2 at 7.5 eV and 4.2 at 9.2 eV.", "Spin–orbit coupling, which is left out, narrows the least direct gap by 0.32 eV, and may move the onsets by as much. A solar cell's efficiency could be far from this one.", "The remaining notes are on the crystal's structure and ground state.", "The crystal's relaxation moved far from the starting structure."]}, "run_times": {"this_property": ["HSE06 single point with band energies (11 atoms, 75 k-points, bands at 6 k-points): 29 s on 16 vCPUs (AMD EPYC).", "r²SCAN single point with independent-particle optics (11 atoms, 128 k-points, 89 bands, k·p interpolation between the k-points): 48 s on 4 vCPUs (AMD EPYC).", "r²SCAN single point with independent-particle optics (11 atoms, 128 k-points, 1 k-point for the optics, 23 empty bands): 25 s on 4 vCPUs (AMD EPYC).", "Together these used 13 vCPU-minutes."]}}